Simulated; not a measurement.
{"formula": "KLi3PbO4", "space_group": "P-1", "property": "surface energy and band edges", "of": {"face": "(1 1 4)", "termination": "KLi3PbO4, with KLi3PbO4 at 1.74 Å beneath it as cut"}, "method": {"name": "r²SCAN on a slab, with HSE06 for the band edges that are marked so", "program": "dft", "known_error": "In our tests on ten faces, ionisation energies were on average 0.4 eV off in HSE06 and 0.8 in r²SCAN, and up to 1.1 and 1.7 too low (MgO), and seven faces' affinities 0.3 and 0.4 eV off on average, and up to 0.9 and 1.2; the surface energy is untested."}, "notes": ["The band edges are the crystal's own, and leave out the face's states in the gap.", "The slab is bare and stoichiometric. A learned potential (PET-OMat) chose its cut and starting positions, from which r²SCAN relaxed it, with its middle held. A reconstruction may have been missed.", "The remaining notes are on the crystal's structure and ground state.", "The gap in r²SCAN is typically 20 to 30% too narrow, by our tests."], "structure": {"cell": {"a": 5.934, "b": 5.919, "c": 6.942, "alpha": 71.9, "beta": 73.08, "gamma": 88.25}, "sites": [["K", "2i", 0.011, 0.4888, 0.25], ["Li", "2i", 0.1279, 0.0514, 0.0927], ["Li", "2i", 0.1644, 0.0661, 0.5531], ["Li", "2i", 0.4607, 0.6834, 0.8452], ["Pb", "2i", 0.4936, 0.2435, 0.7037], ["O", "2i", 0.1719, 0.8807, 0.3657], ["O", "2i", 0.2328, 0.9397, 0.8327], ["O", "2i", 0.3281, 0.3446, 0.9702], ["O", "2i", 0.3615, 0.3622, 0.4353]], "relaxed_in": "r²SCAN", "starting_structure": "a measured one from the Crystallography Open Database", "slab": {"atoms": 162, "thickness_A": 15.6, "surface_cell": {"a": 8.25, "b": 15.45, "gamma": 89.5}}}, "values": {"surface_energy_J_per_m2": 0.96, "ionisation_energy_eV": 5.51, "electron_affinity_eV": 3.42, "ionisation_energy_hse06_eV": 6.1, "electron_affinity_hse06_eV": 3.1, "gap_at_face_eV": 0.17, "filled_surface_states_above_valence_top_eV": 1.65, "empty_surface_states_below_conduction_bottom_eV": 0.27, "tensile_surface_stress_averaged_over_directions_N_per_m": 0.6, "outer_atoms_move_out_from_slab_middle_A": {"Li": {"least": -0.13, "greatest": 0.08}, "O": {"least": -0.15, "greatest": 0.19}, "Pb": -0.11, "K": -0.04}}, "ground_state": {"method": "r²SCAN", "program": "dft", "energy_above_hull_meV_per_atom": 0, "magnetic_order": "none"}, "notes_on_the_results": {"notes": ["The cut breaks 12.5 K–O (2.62 to 3.24 Å), 9.4 Li–O (1.94 to 2.04 Å) and 3.1 Pb–O (2.08 to 2.14 Å) bonds per nm², for the two new faces together.", "The values leave out spin–orbit coupling, which takes the crystal's gap from 2.09 to 2.11 eV, and can move both band edges."]}, "run_times": {"this_property": ["The learned potential PET-OMat, first guess at the structure, which DFT may not use (18 atoms): 8 s on 4 vCPUs (AMD EPYC).", "The learned potential PET-OMat, screening and relaxations of candidate slabs, 3 runs (at most 128 atoms): from 2.0 min (1 face) to 7.3 min (21 faces) on 16 vCPUs (Intel Xeon), summing to 12 min.", "r²SCAN relaxation in a fixed cell (36 atoms, 9 k-points, cell with vacuum, 5 steps): 42 s on 4 vCPUs (AMD EPYC).", "r²SCAN relaxation in a fixed cell, 5 runs (cell with vacuum): from 15 s (54 atoms, 9 k-points, 4 steps) to 87 s (162 atoms, 6 k-points, 6 steps) on 16 vCPUs, summing to 4.4 min.", "r²SCAN single point, 9 runs: from 5 s (18 atoms, 160 k-points) to 2.9 min (162 atoms, 8 k-points, cell with vacuum) on 16 vCPUs, summing to 6.9 min.", "r²SCAN single point, 3 runs: from 9 s (18 atoms, 60 k-points) to 32 s (36 atoms, 6 k-points, cell with vacuum) on 4 vCPUs, summing to 50 s.", "r²SCAN single point with band energies, 3 runs (cell with vacuum): from 30 s (54 atoms, 12 k-points, bands at 29 k-points) to 5.1 min (162 atoms, 8 k-points, bands at 17 k-points) on 16 vCPUs (Intel Xeon), summing to 8.4 min.", "r²SCAN single point with band energies, 2 runs (18 atoms, bands at 1 k-point): 12 s (36 k-points) and 14 s (48 k-points) on 4 vCPUs (Intel Xeon).", "HSE06 single point with band energies (18 atoms, 48 k-points, bands at 3 k-points): 25 s on 16 vCPUs (Intel Xeon).", "HSE06 single point, 3 runs (cell with vacuum): from 26 s (36 atoms, 6 k-points) to 6.2 min (108 atoms, 4 k-points) on 16 vCPUs, summing to 7.8 min.", "Together these used 11 vCPU-hours.", "These runs were for 3 cuts of its faces together."]}}